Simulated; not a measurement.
{"formula": "LaYO2(CN2)", "space_group": "P3m1", "property": "lattice thermal conductivity", "of": {"temperature_K": 300}, "method": {"name": "the phonons' Boltzmann equation with three-phonon, four-phonon and isotope scattering, and wave-like tunnelling between branches, on forces from r²SCAN", "program": "The DFT code, phono3py 4.13 and FourPhonon 1.3, with our own scripts for the force constants", "known_error": "In our test of r²SCAN near 300 K on 44 crystals that are bonded in three dimensions, it lay typically 13% above single crystals' measured values and 50% above polycrystals', and one in ten was off by a factor of 2."}, "notes": ["La and Y are ordered here on sites with like surroundings, over which a real sample may mix them at random. The conductivity is the ordered model's. Scattering by disorder is left out, so the disordered alloy's may be several times lower, above all where it mixes unlike masses.", "The conductivity is a mean over directions, for the perfect lattice as it is at 0 K, whether or not that survives to this temperature.", "The force constants were fitted to the forces in 178 randomly displaced supercells, with Born charges found by perturbation theory with r²SCAN.", "The strongest bonds set the cubic forces' share, which says little of a loosely held atom.", "The carriers' medians are weighted by the heat that each mode carries, and that of the free path needn't be the product of the other two. These medians follow whichever modes still carry the heat, so more scattering can raise them.", "Branches are counted from the lowest at each wavevector.", "The phonons' mesh has 1,575 wavevectors, and a listed mode's share of the heat is that of all its equivalent wavevectors together. The modes nearest Γ also stand for the longer waves that the mesh misses, so their shares, and those of the lowest frequencies, depend on the mesh. The four-phonon rates are sampled at random, so the lifetime and share of a mode that is scattered mostly that way can be far off.", "Tunnelling between branches is in the conductivity, and is left out of the shares of the heat and of the medians.", "Wavevectors q are in the reciprocal axes of the conventional cell.", "The remaining notes are on the crystal's structure and ground state.", "The gap in r²SCAN is typically 20 to 30% too narrow, by our tests."], "caution": "Some of these results are doubtful; see the notes after them.", "values": {"conductivity_W_per_m_K": 4.9, "conductivity_by_axis_W_per_m_K": {"a": 5.8, "b": 5.8, "c": 3.3}, "isotopically_pure_conductivity_W_per_m_K": 4.9, "conductivity_in_100_nm_grains_W_per_m_K": 4.0, "conductivity_by_axis_within_one_100_nm_grain_W_per_m_K": {"a": 4.7, "b": 4.7, "c": 2.6}, "frequency_below_which_heat_is_carried_in_100_nm_grains_cm-1": {"50%": 92, "90%": 169}, "percent_of_heat_by_the_lowest_three_branches_in_100_nm_grains": 76, "lattice_thermal_diffusivity_mm2_per_s": 2.4, "isochoric_heat_capacity_MJ_per_m3_K": 2.02, "heat_carriers": {"median_free_path_nm": 16, "median_speed_km_per_s": 2.9, "median_lifetime_ps": 4.9, "percent_of_heat_capacity_that_carries_half_the_heat": 2.8}, "frequency_below_which_heat_is_carried_cm-1": {"50%": 80, "90%": 154}, "percent_of_heat_by_frequency_cm-1": {"0 to 25": 6, "25 to 50": 23, "50 to 75": 18, "75 to 100": 13, "100 to 125": 16, "125 to 150": 12, "150 to 175": 3, "175 to 200": 1, "200 to 225": 1, "225 to 250": 1, "over 250": 4}, "percent_of_heat_by_branch": {"1": 20, "2": 34, "3": 26, "4": 7, "5": 5, "6": 0, "7 to 21": 7}, "modes_that_carry_the_most_heat": [{"branch": 3, "at": "q = (1/15, 0, 0)", "equivalent_wavevectors": 6, "frequency_cm-1": 40, "speed_km_per_s": 5.9, "lifetime_ps": 21, "percent_of_heat": 4.4}, {"branch": 1, "at": "q = (1/15, 0, 0)", "equivalent_wavevectors": 6, "frequency_cm-1": 10, "speed_km_per_s": 2.2, "lifetime_ps": 79, "percent_of_heat": 2.4}, {"branch": 2, "at": "q = (1/15, 1/15, 1/7)", "equivalent_wavevectors": 12, "frequency_cm-1": 36, "speed_km_per_s": 3.6, "lifetime_ps": 17, "percent_of_heat": 1.8}, {"branch": 3, "at": "q = (1/15, 0, 1/7)", "equivalent_wavevectors": 6, "frequency_cm-1": 47, "speed_km_per_s": 5.1, "lifetime_ps": 12, "percent_of_heat": 1.6}, {"branch": 3, "at": "q = (0, 1/15, 1/7)", "equivalent_wavevectors": 6, "frequency_cm-1": 48, "speed_km_per_s": 5.1, "lifetime_ps": 10, "percent_of_heat": 1.4}, {"branch": 3, "at": "q = (0, 0, 1/7)", "equivalent_wavevectors": 2, "frequency_cm-1": 39, "speed_km_per_s": 6.6, "lifetime_ps": 17, "percent_of_heat": 1.4}, {"branch": 3, "at": "q = (1/15, 1/15, 1/7)", "equivalent_wavevectors": 12, "frequency_cm-1": 70, "speed_km_per_s": 5.2, "lifetime_ps": 5.6, "percent_of_heat": 1.2}, {"branch": 2, "at": "q = (1/15, 0, 0)", "equivalent_wavevectors": 6, "frequency_cm-1": 19, "speed_km_per_s": 2.9, "lifetime_ps": 24, "percent_of_heat": 1.2}], "heat_capacity_weighted_anharmonic_linewidth_percent_of_frequency": 3.3, "cubic_forces_at_classical_thermal_displacements_percent_of_harmonic": 16, "four_phonon_percent_of_heat_carrying_phonons_scattering": 20, "tunnelling_percent_of_conductivity": 8}, "structure": {"cell": {"a": 3.858, "c": 8.302}, "sites": [["La", "1a", 0, 0, 0], ["Y", "1b", "1/3", "2/3", 0.3595], ["C", "1c", "2/3", "1/3", 0.6724], ["O", "1a", 0, 0, 0.2935], ["O", "1b", "1/3", "2/3", 0.0881], ["N", "1c", "2/3", "1/3", 0.5246], ["N", "1c", "2/3", "1/3", 0.8205]], "relaxed_in": "r²SCAN", "starting_structure": "a calculated one from the Open Quantum Materials Database"}, "ground_state": {"method": "r²SCAN", "program": "dft", "energy_above_hull_meV_per_atom": 31, "magnetic_order": "none"}, "notes_on_the_results": {"notes": ["The conductivity would be 30% higher without four-phonon scattering, and 1% lower in the relaxation-time approximation.", "Our own correction for the longest sound waves, which phono3py's mesh samples poorly, gives 7% of the conductivity.", "The grains' walls are taken to scatter every phonon. The conductivity in grains includes 0.40 W/(m K) of tunnelling, which was calculated again with the walls' scattering added to the modes' widths. The values by axis within one grain include tunnelling.", "Tunnelling isn't calculated again for the mean values without four-phonon scattering and with one isotope of each element, but is held at 0.40 W/(m K).", "By the fitted force constants, the lowest optical mode at Γ is 106 cm⁻¹, moving the atoms mostly perpendicular to c, with 47% of its kinetic energy on Y, 38% on La and 11% on N; and the lowest mode of the waves that double the cell, at A, is 18 cm⁻¹, moving the atoms mostly perpendicular to c, with 49% of its kinetic energy on La, 30% on Y, 11% on O and 10% on N. Under 40 cm⁻¹ the fit can be off by tens of cm⁻¹, and can hide a weak instability. A mode can be low because its atoms are heavy, so these shares needn't show which atom is held most loosely.", "A separate calculation of its harmonic spectrum, by frozen waves, found no imaginary mode at its own wavevectors."]}, "run_times": {"this_property": ["Drawing of randomly displaced supercells: 1 s on 4 vCPUs (AMD EPYC).", "r²SCAN single point, 182 runs: from 10 s (21 atoms, 2×2×2 k-mesh) to 48 s (35 atoms, 12 k-points) on 4 vCPUs (Intel Xeon), summing to 65 min.", "r²SCAN DFPT permittivity and Born charges with their ground state (7 atoms, 108 k-points, further k-points of its own for the field's response): 28 s on 4 vCPUs (Intel Xeon).", "phono3py and FourPhonon, phonon Boltzmann transport with three-phonon scattering and randomly sampled four-phonon processes, after a fit of force constants to given forces (7 atoms, 1,575 three-phonon q-points): 4.2 min on 16 vCPUs (AMD EPYC).", "Together these used 5.5 vCPU-hours."]}}